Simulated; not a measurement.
{"formula": "B", "space_group": "R-3m", "property": "surface energy and band edges", "of": {"face": "(1 0 -1 4)", "termination": "B, with B at 1.55 Å beneath it as cut"}, "method": {"name": "r²SCAN on a slab, with HSE06 for the band edges that are marked so", "program": "dft", "known_error": "In our tests on ten faces, ionisation energies were on average 0.4 eV off in HSE06 and 0.8 in r²SCAN, and up to 1.1 and 1.7 too low (MgO), and seven faces' affinities 0.3 and 0.4 eV off on average, and up to 0.9 and 1.2; the surface energy is untested."}, "notes": ["The band edges given are the crystal's own.", "Broken B–B bonds may be left dangling, and a face that rebonds can have a far lower energy and other band edges.", "The surface stress is rough: in our test on one face of a metal, it went from 0.8 to 1.9 N/m with the mesh and the thickness.", "The cut breaks 46.5 B–B (1.67 to 2.01 Å) bonds per nm², for the two new faces together.", "The slab is bare and stoichiometric. A learned potential (PET-OMat) chose its cut and starting positions, from which r²SCAN relaxed it, with its middle held. A reconstruction may have been missed.", "The remaining notes are on the crystal's structure and ground state.", "The gap in r²SCAN is typically 20 to 30% too narrow, by our tests."], "caution": "Some of these results are doubtful; see the notes after them.", "structure": {"cell": {"a": 4.899, "c": 12.514}, "sites": [["B", "18h", 0.1185, 0.8815, 0.3914], ["B", "18h", 0.1371, 0.8629, 0.1424]], "relaxed_in": "r²SCAN", "starting_structure": "a measured one from the Crystallography Open Database", "slab": {"atoms": 84, "thickness_A": 17.6, "surface_cell": {"a": 4.9, "b": 7.03, "gamma": 90.0}}}, "values": {"surface_energy_J_per_m2": 3.21, "ionisation_energy_eV": 5.34, "electron_affinity_eV": 3.74, "ionisation_energy_hse06_eV": 5.43, "electron_affinity_hse06_eV": 3.33, "work_function_eV": 5.06, "gap_at_face_eV": 0.0, "tensile_surface_stress_averaged_over_directions_N_per_m": 0.6, "outer_atoms_move_out_from_slab_middle_A": {"B": {"least": -0.17, "greatest": 0.18}}}, "measured": ["Measured on B (phase not stated): work function 4.5 eV (photoelectric).", "Measured on B (phase not stated): work function 4.6 eV (mean of literature values, surface cleanliness less certain)."], "ground_state": {"method": "r²SCAN", "program": "dft", "energy_above_hull_meV_per_atom": 0, "magnetic_order": "none"}, "notes_on_the_results": {"notes": ["Relaxing forms new B–B bonds of 1.77 Å in place of severed ones.", "It moves B atoms by up to 1.3 Å, so the values are of a face that has rearranged, and may no longer end as it was cut.", "The face has states of its own at the Fermi level. Moments or a larger reconstruction could open a gap and lower the energy.", "HSE06 was run on a mesh that is coarse for a slab with no gap, so its band edges are less sure.", "The remaining notes are on the crystal's structure and ground state.", "Learned potentials relaxed some other structures of this formula and put them higher, and DFT didn't calculate them, so one may still be lower."]}, "run_times": {"this_property": ["The learned potential PET-OMat, screening and relaxations of candidate slabs, 4 runs (at most 128 atoms): from 88 s (1 face) to 10 min (13 faces) on 16 vCPUs (AMD EPYC), summing to 15 min.", "r²SCAN relaxation in a fixed cell, 9 runs (cell with vacuum): from 20 s (36 atoms, 16 k-points, 5 steps) to 3.5 min (60 atoms, 48 k-points, 9 steps) on 16 vCPUs, summing to 12 min.", "r²SCAN single point, 10 runs: from 9 s (36 atoms, 144 k-points, cell with vacuum) to 72 s (84 atoms, 96 k-points, cell with vacuum) on 16 vCPUs, summing to 4.4 min.", "r²SCAN single point, 2 runs (36 atoms, 25 k-points, cell with vacuum): 13 to 25 s each on 4 vCPUs.", "HSE06 single point with band energies (12 atoms, 5×5×5 k-mesh, bands at 5 k-points): 18 s on 16 vCPUs (Intel Xeon).", "r²SCAN single point with band energies, 2 runs (12 atoms, bands at 1 k-point): 2 s (108 k-points) and 5 s (5×5×5 k-mesh) on 4 vCPUs (AMD EPYC).", "HSE06 single point, 3 runs (cell with vacuum): from 44 s (36 atoms, 25 k-points) to 4.0 min (60 atoms, 15 k-points) on 16 vCPUs, summing to 7.0 min.", "Together these used 11 vCPU-hours.", "These runs were for 3 cuts of its faces together."]}}